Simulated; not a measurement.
{"formula": "Ba7EuIr2O12", "space_group": "R32", "property": "Mössbauer parameters", "of": {"nucleus": "151Eu"}, "method": {"name": "r²SCAN", "program": "dft", "known_error": "In our tests its isomer shifts missed 26 measured ones by 1.3 mm/s on average, of a range of 14."}, "notes": ["The parameters are for atoms at rest. Velocities are for the γ ray of 21.54 keV. The coupling is eQVzz, for the ground level's tabulated quadrupole moment Q of +903 mb (Stone, IAEA, INDC(NDS)-0833, 2021).", "The isomer shift is against EuF₃, from the density at the nucleus by a straight line that is fitted to the measured shifts of 26 sites. It spreads the shifts of Eu(II) about half as widely again as they are measured. For Eu(III) it has held only in oxides and a fluoride. Beside Cl and Br, r²SCAN left that ion partly divalent, and its shift 4 mm/s too low. We haven't compared this nucleus's calculated couplings with measured ones.", "Spin–orbit coupling is left out, which can move the gradients at and beside Eu and Ir. In our tests it moved some heavy elements' by next to nothing, and Bi's in Bi₂Se₃ by over half.", "The gradients are those of the magnetic state, whose order, uneven filling of the orbitals or slight distortion can give a site a gradient or an asymmetry that the structure's symmetry forbids.", "The remaining notes are on the crystal's structure and ground state.", "r²SCAN puts Eu's filled 4f levels too high, which narrows the gap of a compound of divalent Eu or closes it, and its volume can be 5% too small. It also binds trivalent Eu too weakly, by about 0.6 eV for each Eu atom beyond its usual error, in our test against measurement.", "The ground state's band edges weren't searched for again with spin–orbit coupling, so its gap with that may be too wide. The ground state's two gaps alone don't show whether spin–orbit coupling has inverted the bands.", "Beside the open 4f shell of trivalent Ce, Eu or Yb, the gap in r²SCAN usually opens at the 4f levels, and was 4 to 8 times too narrow in our tests on five oxides.", "The magnetic orders were compared without spin–orbit coupling, which is strong on Ir, and can change which is lowest.", "r²SCAN can choose the wrong magnetic order, or give one to a crystal that really has none."], "caution": "The crystal's structure or ground state is in some doubt; see the notes after the results.", "values": {"sites": {"Eu": {"isomer_shift_mm_per_s": -2.1, "quadrupole_coupling_mm_per_s": null}}}, "structure": {"cell": {"a": 10.293, "c": 12.206}, "sites": [["Ba", "3a", 0, 0, 0], ["Ba", "9d", 0.3649, 0, 0], ["Ba", "9e", 0.6333, 0, 0.5], ["Eu", "3b", 0, 0, 0.5], ["Ir", "6c", 0, 0, 0.2598], ["O", "18f", 0.0207, 0.1737, 0.1602], ["O", "18f", 0.0201, 0.8473, 0.6384]], "relaxed_in": "r²SCAN", "starting_structure": "a guess, made by putting other elements into another crystal's structure, and relaxing or resizing it with learned potentials"}, "ground_state": {"method": "r²SCAN", "program": "dft", "energy_above_hull_meV_per_atom": 8, "magnetic_order": "antiferromagnetic"}, "notes_on_the_results": {"notes": ["At Eu the calculation gives a quadrupole coupling eQVzz of −26.27 mm/s, from Vzz = −20.9 along c and η = 0.01, with Vzz in 10²¹ V/m².", "No quadrupole coupling is given as a value, since the f shell isn't half full, and this calculation can't be relied on for which of its orbitals are filled.", "No hyperfine field is given, since in our tests at Eu and Gd its contact part was 3 to 8 times the whole measured field.", "The remaining notes are on the crystal's structure and ground state.", "Its Eu has a moment of about 6 μB, which marks it as trivalent, or nearly so. The real trivalent ion has no moment in its ground state, since its orbital moment, which is left out here, cancels its spin. r²SCAN also puts its one empty majority-spin 4f level at or just above the Fermi level, which closes any real gap or makes it far too narrow.", "In its magnetic order, a distortion shifts atoms by up to 0.06 Å, which is averaged out in the structure that is given."]}, "run_times": {"this_property": ["r²SCAN single point with electric field gradients (88 atoms, 64 k-points, spin-polarised): 44 min on 32 vCPUs (Intel Xeon)."]}}